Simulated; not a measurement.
{"formula": "BaRuIn3", "space_group": "Pm-3m", "property": "orbital make-up of the electronic states", "method": {"name": "r²SCAN, with Löwdin's projections of the states", "program": "our DFT code", "known_error": "In our tests on 61 crystals, our DFT code and VASP agreed within 0.05 eV on a centre and 1 point on a share nine times in ten, but another choice of orbitals often changes a share by 10 to 60% of itself, and typically moves a centre by 0.1 eV, or by 0.3 for an early metal's d and 0.7 for a metal's p."}, "notes": ["Our DFT code projects the states on free atoms' orbitals, made orthogonal by Löwdin's method, and our own script averages over energy, so counts and shares are approximate.", "A shell's centre is the mean energy of the middle 80% of its filled states, over all its element's atoms, and its marks are the means around their 10% and 90% points. Its count includes its share of the bonds, so a formally empty shell has one too.", "Energies are from the Fermi level, and states are counted down to −12 eV, or −17 for Ba 5p, In 5s and In 5p. A shell may have gaps between its marks, so its centre is a mean and needn't be a level. Weight in a distant band can pull a mark far out, and the centre too.", "Densities of states are of both spins, and are converged to about 5%, except beside narrow peaks and in dips. Those at the Fermi level are averaged over about 0.1 eV, so beside a steep edge they take in its tail.", "The rest of the states lies in shells that aren't named, such as most elements' outer s, or in no orbital, as between the atoms. Most metals' empty p shells aren't projected on, so their neighbours' counts and shares take in part of that weight.", "The empty d shell of Ba is projected on for the shares, and not for the counts.", "The d shell of Ba is wide enough to take in part of the neighbours' states, so its weight at the Fermi level can be too high.", "These states are calculated without spin–orbit coupling, which would split Ba 5p and In 5p."], "caution": "The crystal's structure or ground state is in some doubt; see the notes after the results.", "values": {"filled_shells": {"Ba 5p": {"electrons_per_atom": 5.9, "centre_eV": -14.41, "lower_mark_eV": -14.7, "upper_mark_eV": -14.2}, "Ru 4d": {"electrons_per_atom": 7.6, "centre_eV": -2.39, "lower_mark_eV": -4.0, "upper_mark_eV": -1.2}, "In 5s": {"electrons_per_atom": 1.3, "centre_eV": -5.62, "lower_mark_eV": -7.4, "upper_mark_eV": -4.1}, "In 5p": {"electrons_per_atom": 2.1, "centre_eV": -2.58, "lower_mark_eV": -6.7, "upper_mark_eV": -0.6}}, "states_at_the_fermi_level_per_eV_per_atom": 0.55, "mean_states_per_eV_per_atom_in_ranges_from_the_fermi_level": {"−1.5 to 0 eV": 0.38, "−0.3 to 0 eV": 0.53, "0 to 0.3 eV": 0.52, "0 to 1.5 eV": 0.57}, "shares_at_the_fermi_level_percent": {"Ba 5d": 35, "Ru 4d": 32, "In 5p": 30, "the rest": 3}, "states_at_the_fermi_level_per_eV_per_atom_of_its_element": {"Ba 5d": 0.97, "Ru 4d": 0.88, "In 5s": 0.004, "In 5p": 0.27}}, "structure": {"cell": {"a": 5.186}, "sites": [["Ba", "1a", 0, 0, 0], ["Ru", "1b", 0.5, 0.5, 0.5], ["In", "3c", 0, 0.5, 0.5]], "relaxed_in": "r²SCAN", "starting_structure": "a calculated one from the Alexandria database"}, "ground_state": {"method": "r²SCAN", "program": "our DFT code", "energy_above_hull_meV_per_atom": 63, "magnetic_order": "ferromagnetic"}, "notes_on_the_results": {"notes": ["Within 1.5 eV of the Fermi level the density of states, per eV and atom and averaged over about 0.1 eV, is highest (0.74) at +0.85 eV. Within 1.5 eV of the Fermi level it is lowest (0.23) at −0.65 eV.", "The remaining notes are on the crystal's structure and ground state.", "DFT often gives a metal weak moments that the real one lacks, so this one's may not be real."]}, "run_times": {"this_property": ["Our DFT code, r²SCAN single point with density of states, 2 runs (5 atoms, 7×7×7 k-mesh, 13×13×13 k-mesh for the density of states, spin-polarised): 28 to 37 s each on 4 vCPUs (AMD EPYC).", "Our DFT code, r²SCAN single point with density of states, 2 runs (5 atoms, 11×11×11 k-mesh, 13×13×13 k-mesh for the density of states, spin-polarised): 16 to 23 s each on 16 vCPUs (AMD EPYC).", "Together these used 15 vCPU-minutes.", "Of these, the runs added for the analysis of the shells (methods run: r²SCAN) used 8.6 vCPU-minutes.", "Of these, the runs added for the analysis of the Fermi level (methods run: r²SCAN) used 6.1 vCPU-minutes.", "A calculation may also rest on runs that weren't added for it."]}}